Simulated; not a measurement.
{"formula": "MoP", "space_group": "P-6m2", "property": "dilute substitutional solute", "of": {"solute": "Ag"}, "method": {"name": "r²SCAN supercell, relaxed in a fixed cell and corrected for its strain", "program": "dft", "known_error": "In pure non-magnetic metals, plain r²SCAN missed 22 measured heats of solution by 0.13 eV on average and up to 0.5, 32 changes of volume by 0.6 Å³ and up to 3.8, with transition metals' the worst, and 18 bindings with a vacancy by 0.07 eV and up to 0.2, and all three heats at saturation were 0.3 to 0.7 eV too high; no compound was checked."}, "notes": ["One atom of Ag took the place of one of Mo or P in a supercell of 54 atoms that repeats every 9.5 Å, and the atoms were relaxed in the fixed cell. Each of two unlike sites was calculated.", "No site between the atoms was calculated. Each relaxation kept its starting symmetry, so a lower form with less would have been missed. Zero-point motion and the entropy of vibrations are left out."], "values": {"replaces": "Mo", "heat_of_solution_from_its_element_eV": 2.25, "chemical_potential_of_the_replaced_atom_for_that_heat_from_its_element_eV": -1.16, "heat_of_solution_at_saturation_eV": 2.25, "change_of_volume_Å3_per_solute_atom": 6.4, "strongest_binding_with_a_neighbouring_vacancy_eV": 0.44, "that_vacancy_is_of": "Mo"}, "structure": {"cell": {"a": 3.235, "c": 3.182}, "sites": [["Mo", "1a", 0, 0, 0], ["P", "1d", "1/3", "2/3", 0.5]], "relaxed_in": "r²SCAN", "starting_structure": "a measured one from the Crystallography Open Database"}, "ground_state": {"method": "r²SCAN", "program": "dft", "energy_above_hull_meV_per_atom": 0, "magnetic_order": "none"}, "notes_on_the_results": {"notes": ["Its heat of solution on Mo is 2.25 eV, counted from fcc Ag (space group Fm-3m). That is for the growth of the host that favours the solute most, with a chemical potential, counted from the element at 0 K, of −1.16 eV for Mo, in equilibrium with solid MoP₂ from the Materials Project. It would be 2.80 eV on P, in the growth that favours each. So those differences aren't site preferences. In a growth in which the host is poorest in Mo, the Ag prefers the site of Mo to that of P by 1.71 eV. In a growth in which the host is poorest in P, the Ag prefers the site of P to that of Mo by 0.61 eV. None of the compounds of Ag that were calculated would form first in that growth, so the heat at saturation is the same. The higher that is, the less dissolves.", "Relaxing moves the nearest atoms: 6 P by 0.10 Å outwards on average. By the cell's stress and the host's bulk modulus, each atom of Ag would swell the crystal by 6.4 Å³, or 44% of a mean atom's volume. For the fixed cell's strain, 0.02 eV has been taken off its energy there. The Ag has next to no moment.", "Its binding energy with a vacancy of Mo at 3.23 Å is 0.44 eV, so they attract. There the Ag, which is on Mo, moves 0.14 Å towards the empty site. With other neighbours it is −1.05 eV for Mo at 3.18 Å. Each is counted from the solute and the vacancy in cells of their own, with every cell corrected for its strain. A lone vacancy takes 1.27 eV on Mo and 2.91 eV on P, in the growth for which the heat of solution is given.", "With a vacancy of P at 2.45 Å, the Ag moves over half way into the empty site, and the cell lies 1.47 eV under the two apart. That can part into other defects than those two, so it isn't counted as a binding, though it may be bound."]}, "run_times": {"this_property": ["Choice of a supercell: 3 s on 16 vCPUs (AMD EPYC).", "r²SCAN single point, 3 runs (2 atoms, 18×18×18 k-mesh): 6 to 9 s each on 4 vCPUs (AMD EPYC), summing to 21 s.", "r²SCAN single point, 17 runs: from 32 s (54 atoms, 3×3×3 k-mesh, spin-polarised) to 2.8 min (53 atoms, 6×6×6 k-mesh) on 16 vCPUs (AMD EPYC), summing to 18 min.", "r²SCAN relaxation in a fixed cell, 14 runs (3×3×3 k-mesh): from 21 s (54 atoms, 4 steps) to 81 s (53 atoms, 10 steps) on 16 vCPUs (AMD EPYC), summing to 8.6 min.", "Together these used 7.2 vCPU-hours.", "Its runs, timed or not, include those on the perfect crystal, but not any shared ones behind its elements' energies and its competing phases."]}}